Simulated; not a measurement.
{"property": "hyperfine couplings of a paramagnetic defect, as ESR and ENDOR would see them", "host": "silicon", "formula": "Si", "defect": "N on a site of Si next to Se on a site of Si", "symbol": "N_Si–Se_Si", "charge": 0, "spin_S": "1/2", "method": "Every coupling is calculated by DFT, and not measured, in the plane-wave PAW program VASP 6.6.1 (a patched build), with the tensors as in Szász, Hornos, Marsman and Gali (Phys. Rev. B 88, 075202). Each is under its method's name: the screened hybrid HSE06; DD-PBE0, an unscreened hybrid with a share of 1/ε∞ = 0.089 of exact exchange (with ε∞ from HSE06 in our DFT code); the meta-GGA r²SCAN; or the GGA PBEsol. With less exact exchange a trapped carrier tends to spread further. The cell has 216 sites, on r²SCAN's lattice from our DFT code, with the Γ point alone, a cutoff of 400 eV and the PAW files N, Se_GW and Si_GW. The starting structure and the spin came from an earlier search over sites, shapes and spins, in r²SCAN and HSE06 in our DFT code. HSE06 relaxed it at that spin, aiming at forces under 0.05 eV/Å. Each method was then made self-consistent at that one structure and spin, from HSE06's orbitals. To show the one k-point's error, which is probably smaller in the hybrids, PBEsol was also run on a 2×2×2 Monkhorst–Pack mesh. The contact term includes VASP's perturbative term for the core's polarisation at N, which VASP finds with a GGA's potential in every method. It leaves out the frozen core's polarisation at Se and Si. The calculation is scalar-relativistic, with no spin–orbit coupling, and so has no g shift and no orbital term. It has no vibrations either. Nuclear spins, moments and abundances are from EasySpin's table, after Stone (IAEA INDC(NDS)-0658 and 0650).", "lab_check": "For nuclei other than transition-metal guests' own, the method passed its check against 73 measured couplings of 45 centres: HSE06's median error in a coupling's size was 7%, with 65 within 30%. DD-PBE0's was 7%, r²SCAN's 10% and PBEsol's 19%. HSE06's median error in 16 measured quadrupole couplings' sizes was 8%, and 58 of 71 centres had the point group of their source's model. Signs weren't checked, and many of the measured values were read from abstracts or from others' tables. Another 8 measured centres have no finished calculation.", "known_error": "In tests in HSE06 on a few centres, the largest coupling of the atom with the most spin changed by up to 7% in a cell twice as large (5 centres, in SiC, AlN, Si₃N₄ and HfO₂), by up to 3% with a higher cutoff and finer grids (9 centres), and by under 1% when relaxed further (10). In the first two of those tests, weaker couplings changed by up to 11% and 6%. All of those were at the Γ point. For five more centres in smaller cells of InGaZnO₄, In₂O₃ and ZnO, three of them at a mean-value point, the higher cutoff and finer grids changed none by over 4%. In narrower gaps the spin reaches further, and the errors are larger: for Se⁺ in Si, in PBEsol, 512 sites on a mesh changed the nearest Si's coupling by about 20%, and a weaker one by over a factor of two. Each PAW file was tested on a few small radicals or free ions, against all-electron X2C in PySCF in the same functional, with the coupling's operator by our own code. Each isotope below has VASP's error in a for the worst test with s-like spin, and for the worst with pure p or d spin, whose a comes from polarisation alone, where there was such a test. Those errors are percentages of the all-electron HSE06 value, and a positive one lies on the side away from zero. With p or d spin, much of r²SCAN's and PBEsol's difference from HSE06 in a is this error in the core's treatment, so b and the atoms' spins compare the functionals more fairly. The field gradients weren't tested in that way. Quadrupole couplings of B, Zn, Ga, Ge and In may be somewhat off. Searching 61 defects again, with three times the random moves, found a lower state at 7 of their 183 stable charges (4%).", "definitions": "Couplings are for H = S·A·I, with the state's whole spin S, and include the sign of the isotope's magnetic moment. The isotropic part a is the contact term. The axial part b is half of the dipolar principal value of largest size, so an axial tensor has a + 2b along its axis and a − b across it. At g = 2, 28.0 MHz splits a line by 1 mT. Vzz is the electric field gradient's principal value of largest size, and η is |Vxx − Vyy|/|Vzz|. In the methods other than HSE06, b and Vzz are from the principal values whose axes lie nearest to HSE06's. An atom's spin is the net spin, in electrons, of all the space that is nearer to it than to any other atom, so a vacancy's is shared among its neighbours. The parts by angular momentum are those within its PAW sphere, which misses much of a diffuse orbital and can take in some of a neighbour's. Places are in Å from the defect's middle. They and the axes are in the Cartesian frame of the primitive cell below. A small v is a vacancy.", "notes": ["In HSE06 26% of the net spin lies on the half of the cell's atoms that are furthest from the defect and from its main spins, so the cell is too small for this state, and its couplings would be quite different in a real crystal.", "In PBEsol on the mesh a level is partly filled, or a filled one lies above an empty one, so there the state isn't a gapped ground state at this spin.", "In PBEsol the largest coupling of the atom with the most spin differs between the one k-point and the mesh by 25% of the larger, so the other methods' values may be rough too."], "structure_in_HSE06": {"in_words": "One N lies 0.67 Å from a 4-fold site of Si, with 3 Si at 1.83 Å. One Se lies on a 4-fold site of Si, with 3 Si at 2.42 to 2.43 Å. Those two atoms are 3.18 Å apart.", "atoms_as_element_x_y_z_spin": ["N 0.92 -0.92 -0.92 0.02", "Se -0.92 0.92 0.92 0.03", "Si 1.77 0.46 -1.77 0.02", "Si 1.77 -1.76 0.47 0.02", "Si -0.47 -1.76 -1.77 0.02", "Si -2.30 -0.52 2.29 0.06", "Si 0.52 2.29 2.31 0.06", "Si -2.31 2.29 -0.52 0.06"]}, "spin_on_all_atoms_by_element": {"HSE06": {"N": 0.02, "Se": 0.03, "Si": 0.96}, "DD-PBE0": {"N": 0.02, "Se": 0.03, "Si": 0.95}, "r²SCAN": {"N": 0.02, "Se": 0.02, "Si": 0.96}, "PBEsol": {"N": 0.02, "Se": 0.03, "Si": 0.95}, "PBEsol on the mesh": {"N": 0.02, "Se": 0.03, "Si": 0.95}}, "isotopes": {"⁷⁷Se": {"I": "1/2", "γ/2π_MHz/T": 8.157, "natural_abundance_percent": 7.63, "tests_on_radicals": {"with s-like spin": {"all_electron_a_in_HSE06_MHz": 1098, "VASP's_error_percent": {"HSE06": 2, "r²SCAN": -3, "PBEsol": 5}}, "with pure p spin": {"all_electron_a_in_HSE06_MHz": -26.3, "VASP's_error_percent": {"HSE06": 36, "r²SCAN": 220, "PBEsol": -86}}, "VASP's_error_in_b_in_HSE06_percent": 2}}, "¹⁴N": {"I": "1", "γ/2π_MHz/T": 3.078, "Q_barn": 0.02044, "natural_abundance_percent": 99.632, "tests_on_radicals": {"with s-like spin": {"all_electron_a_in_HSE06_MHz": 127, "VASP's_error_percent": {"HSE06": 2, "r²SCAN": 13, "PBEsol": 5}}, "with pure p spin": {"all_electron_a_in_HSE06_MHz": 26.2, "VASP's_error_percent": {"HSE06": 6, "r²SCAN": 67, "PBEsol": 22}}, "VASP's_error_in_b_in_HSE06_percent": 3}}, "²⁹Si": {"I": "1/2", "γ/2π_MHz/T": -8.465, "natural_abundance_percent": 4.6832, "tests_on_radicals": {"with s-like spin": {"all_electron_a_in_HSE06_MHz": -416, "VASP's_error_percent": {"HSE06": 1, "r²SCAN": -5, "PBEsol": 2}}, "with pure p spin": {"all_electron_a_in_HSE06_MHz": -145, "VASP's_error_percent": {"HSE06": 3, "r²SCAN": -15, "PBEsol": 8}}, "VASP's_error_in_b_in_HSE06_percent": -1}}}, "about_the_shells": "No symmetry was imposed on the runs. The approximate point group has those of the crystal's operations that keep the nearby atoms within 0.07 Å (0.2 Å in a flexible network, if its bonds match), and the main spins and their couplings within 15%, in HSE06 or on a mesh if one was run. Spins and tensors are averaged over it, since the supercell and its k-point often have less symmetry than the defect. Where they split like nuclei by more than that, the group found is too low. A shell is the nuclei of one element that lie about as far from the defect's middle and whose principal values match within about 5% of the largest, by symmetry or by chance. Its values are their mean, and its place, neighbours and axis are those of one of them. Only the defect's own atoms, those with the most spin and the most strongly coupled are given, and none that lies nearly as close to the defect's image in the next cell. The values are for one frozen structure, whose spin can be gathered on fewer atoms than ESR finds. A real centre that hops or tunnels between like distortions shows their average, and one on another of the host's sites may differ.", "approximate_point_group": "C3v", "shells": [{"nucleus": "⁷⁷Se", "count": 1, "role": "the defect's own", "place_Å": "-0.92 0.92 0.92", "from_the_nearest_atom_with_the_most_spin_Å": 2.42, "neighbours": "3 Si at 2.42 to 2.43 Å", "spin_on_each_atom": {"HSE06": 0.027, "DD-PBE0": 0.027, "r²SCAN": 0.022, "PBEsol": 0.026, "PBEsol on the mesh": 0.029}, "spin_in_its_sphere_in_HSE06": {"s": 0.021, "p": -0.006, "d": 0.002}, "isotropic_a_MHz": {"HSE06": 724, "DD-PBE0": 657, "r²SCAN": 672, "PBEsol": 550, "PBEsol on the mesh": 519}, "axial_b_MHz": {"HSE06": 9.09, "DD-PBE0": 7.13, "r²SCAN": 9.45, "PBEsol": 4.43, "PBEsol on the mesh": 5.78}, "principal_values_in_HSE06_MHz": [742, 714, 714], "axis_of_b_in_HSE06": "0.58 -0.58 -0.58"}, {"nucleus": "¹⁴N", "count": 1, "role": "the defect's own", "place_Å": "0.92 -0.92 -0.92", "from_the_nearest_atom_with_the_most_spin_Å": 4.56, "neighbours": "3 Si at 1.83 Å", "spin_on_each_atom": {"HSE06": 0.016, "DD-PBE0": 0.018, "r²SCAN": 0.017, "PBEsol": 0.019, "PBEsol on the mesh": 0.017}, "spin_in_its_sphere_in_HSE06": {"s": 0.007, "p": 0.004}, "isotropic_a_MHz": {"HSE06": 23.1, "DD-PBE0": 23.3, "r²SCAN": 23.5, "PBEsol": 20.6, "PBEsol on the mesh": 22.7}, "core's_part_of_a_in_HSE06_MHz": 0.28, "axial_b_MHz": {"HSE06": 0.43, "DD-PBE0": 0.48, "r²SCAN": 0.5, "PBEsol": 0.58, "PBEsol on the mesh": 0.37}, "principal_values_in_HSE06_MHz": [23.9, 22.6, 22.6], "axis_of_b_in_HSE06": "0.58 -0.58 -0.58", "quadrupole_coupling_eQVzz/h_MHz": {"HSE06": -3.49, "DD-PBE0": -3.31, "r²SCAN": -3.35, "PBEsol": -3.01, "PBEsol on the mesh": -3.17}, "η_in_HSE06": 0.0}, {"nucleus": "²⁹Si", "count": 3, "role": "the one with the most spin in HSE06", "place_Å": "-2.30 -0.52 2.29", "neighbours": "3 Si at 2.33 to 2.35 Å and 1 Se at 2.42 Å", "spin_on_each_atom": {"HSE06": 0.061, "DD-PBE0": 0.058, "r²SCAN": 0.062, "PBEsol": 0.05, "PBEsol on the mesh": 0.047}, "spin_in_its_sphere_in_HSE06": {"s": 0.002, "p": 0.018, "d": 0.001}, "isotropic_a_MHz": {"HSE06": -12.2, "DD-PBE0": -10.5, "r²SCAN": -16.3, "PBEsol": -9.01, "PBEsol on the mesh": -16.6}, "axial_b_MHz": {"HSE06": -5.94, "DD-PBE0": -5.73, "r²SCAN": -6.2, "PBEsol": -4.95, "PBEsol on the mesh": -4.38}, "principal_values_in_HSE06_MHz": [-24.1, -6.27, -6.2], "axis_of_b_in_HSE06": "0.60 0.52 -0.60"}, {"nucleus": "²⁹Si", "count": 6, "place_Å": "-0.83 -4.60 6.26", "from_the_nearest_atom_with_the_most_spin_Å": 5.88, "neighbours": "4 Si at 2.36 Å", "spin_on_each_atom": {"HSE06": 0.007, "DD-PBE0": 0.007, "r²SCAN": 0.007, "PBEsol": 0.007, "PBEsol on the mesh": 0.007}, "spin_in_its_sphere_in_HSE06": {"s": 0.002, "p": 0.001}, "isotropic_a_MHz": {"HSE06": -15.7, "DD-PBE0": -14.8, "r²SCAN": -14.5, "PBEsol": -14.5, "PBEsol on the mesh": -12.4}, "axial_b_MHz": {"HSE06": -0.4, "DD-PBE0": -0.39, "r²SCAN": -0.43, "PBEsol": -0.32, "PBEsol on the mesh": -0.36}, "principal_values_in_HSE06_MHz": [-16.5, -15.4, -15.2], "axis_of_b_in_HSE06": "0.86 -0.42 0.30"}, {"nucleus": "²⁹Si", "count": 6, "place_Å": "1.87 -4.53 3.47", "from_the_nearest_atom_with_the_most_spin_Å": 5.91, "neighbours": "4 Si at 2.35 to 2.41 Å", "spin_on_each_atom": {"HSE06": 0.007, "DD-PBE0": 0.007, "r²SCAN": 0.008, "PBEsol": 0.007, "PBEsol on the mesh": 0.007}, "spin_in_its_sphere_in_HSE06": {"s": 0.002, "p": 0.001}, "isotropic_a_MHz": {"HSE06": -14.5, "DD-PBE0": -14.4, "r²SCAN": -14.7, "PBEsol": -13.5, "PBEsol on the mesh": -8.97}, "axial_b_MHz": {"HSE06": -0.5, "DD-PBE0": -0.5, "r²SCAN": -0.59, "PBEsol": -0.47, "PBEsol on the mesh": -0.4}, "principal_values_in_HSE06_MHz": [-15.5, -14.3, -13.7], "axis_of_b_in_HSE06": "0.91 0.03 0.42"}, {"nucleus": "²⁹Si", "count": 3, "place_Å": "-6.28 0.83 0.83", "from_the_nearest_atom_with_the_most_spin_Å": 4.45, "neighbours": "4 Si at 2.36 Å", "spin_on_each_atom": {"HSE06": 0.002, "DD-PBE0": 0.003, "r²SCAN": 0.002, "PBEsol": 0.003, "PBEsol on the mesh": 0.003}, "spin_in_its_sphere_in_HSE06": {"s": 0.002}, "isotropic_a_MHz": {"HSE06": -14.8, "DD-PBE0": -14.5, "r²SCAN": -14.3, "PBEsol": -15.4, "PBEsol on the mesh": -10.6}, "axial_b_MHz": {"HSE06": 0.06, "DD-PBE0": 0.04, "r²SCAN": 0.07, "PBEsol": 0.03, "PBEsol on the mesh": 0.02}, "principal_values_in_HSE06_MHz": [-14.9, -14.9, -14.7], "axis_of_b_in_HSE06": "0.61 0.56 0.56"}, {"nucleus": "²⁹Si", "count": 6, "place_Å": "-2.19 4.89 -3.23", "from_the_nearest_atom_with_the_most_spin_Å": 3.75, "neighbours": "4 Si at 2.35 to 2.37 Å", "spin_on_each_atom": {"HSE06": 0.011, "DD-PBE0": 0.01, "r²SCAN": 0.01, "PBEsol": 0.01, "PBEsol on the mesh": 0.009}, "spin_in_its_sphere_in_HSE06": {"s": 0.001, "p": 0.001, "d": 0.001}, "isotropic_a_MHz": {"HSE06": -13.6, "DD-PBE0": -13.1, "r²SCAN": -13.4, "PBEsol": -12.1, "PBEsol on the mesh": -8.76}, "axial_b_MHz": {"HSE06": -0.59, "DD-PBE0": -0.56, "r²SCAN": -0.66, "PBEsol": -0.51, "PBEsol on the mesh": -0.35}, "principal_values_in_HSE06_MHz": [-14.8, -13.4, -12.6], "axis_of_b_in_HSE06": "0.93 0.07 0.37"}, {"nucleus": "²⁹Si", "count": 3, "caution": "Some of these results are doubtful; see the notes after them.", "place_Å": "1.77 -1.76 0.47", "from_the_nearest_atom_with_the_most_spin_Å": 4.62, "neighbours": "1 N at 1.83 Å and 3 Si at 2.36 to 2.43 Å", "spin_on_each_atom": {"HSE06": 0.02, "DD-PBE0": 0.021, "r²SCAN": 0.021, "PBEsol": 0.019, "PBEsol on the mesh": 0.019}, "spin_in_its_sphere_in_HSE06": {"p": 0.003, "d": 0.001}, "isotropic_a_MHz": {"HSE06": -4.32, "DD-PBE0": -4.63, "r²SCAN": -6.27, "PBEsol": -3.79, "PBEsol on the mesh": -10.9}, "axial_b_MHz": {"HSE06": -1.11, "DD-PBE0": -1.22, "r²SCAN": -1.27, "PBEsol": -1.23, "PBEsol on the mesh": -0.87}, "principal_values_in_HSE06_MHz": [-6.54, -3.31, -3.11], "axis_of_b_in_HSE06": "0.66 -0.66 0.37", "notes_on_the_results": {"caution": ["Between the one k-point and the mesh, PBEsol differs by over a third in this shell's largest hyperfine coupling, so every method is rough there."]}}], "agreement_between_methods": {"about": "Each is against HSE06. The overlap is 1 − Σ|s − s′|/Σ(|s| + |s′|) over all atoms, and is 1 where their spins are the same. The counts and the mean are over the shells above that have a principal value of 5 MHz or more in HSE06, and the mean is of the changes' sizes, in the principal value whose axis lies nearest to that of HSE06's largest.", "DD-PBE0": {"overlap_of_the_atoms'_spins": 0.98, "shells_with_the_same_sign_of_a": "8 of 8", "same_strongest_shell": true, "mean_change_in_the_largest_principal_value_percent": 5}, "r²SCAN": {"overlap_of_the_atoms'_spins": 0.98, "shells_with_the_same_sign_of_a": "8 of 8", "same_strongest_shell": true, "mean_change_in_the_largest_principal_value_percent": 10}, "PBEsol": {"overlap_of_the_atoms'_spins": 0.95, "shells_with_the_same_sign_of_a": "8 of 8", "same_strongest_shell": true, "mean_change_in_the_largest_principal_value_percent": 11}}, "host_crystal": {"space_group": "Fd-3m", "primitive_cell_Å": ["0.0000 2.7221 -2.7221", "-2.7221 -2.7221 0.0000", "0.0000 2.7221 2.7221"], "supercell_matrix": [[-3, -6, -3], [-3, 0, 3], [-3, 0, -3]], "nearest_image_Å": 16.3}, "run_times": ["a rough start in PBEsol or PBEsol+U, an HSE06 relaxation, and the couplings in HSE06 and then in the three other methods, and in PBEsol on a mesh, in VASP (216 atoms): 5,925 s on 32 vCPUs (Intel Xeon)."]}